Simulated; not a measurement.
{"formula": "KBi2SbO6", "space_group": "R3", "property": "band gap", "method": {"name": "HSE06, without phonons or spin–orbit coupling, but for the values that name the coupling", "program": "dft", "known_error": "In our tests on 56 compounds of Tl, Pb or Bi, HSE06 without spin–orbit coupling missed the measured gap by 0.5 eV on average, and was usually too wide."}, "notes": ["HSE06's band edges were sought on its k-mesh, at points where the ground state's bands lie at or near their edges, and where its own levels pointed to a narrower gap. So a place that symmetry doesn't fix is usually taken from those bands, and is only rough.", "The change that spin–orbit coupling makes to the gap is from HSE06 made self-consistent with it.", "In our tests on 16 gaps under 4 eV, HSE06 with the coupling was 0.2 eV narrower than measured on average, and it can be 1 eV narrower in an ionic crystal.", "Coordinates of k are in the reciprocal axes of the conventional cell."], "values": {"band_gap_eV": 3.81, "gap_type": "indirect", "valence_top_at": "Γ", "conduction_bottom_at": "near k = (0.58, −0.38, 1.1)", "least_direct_gap_eV": 4.03, "least_direct_gap_at": "near k = (0.63, −0.38, 0.86)", "band_gap_with_spin_orbit_eV": 3.07, "least_direct_gap_with_spin_orbit_eV": 3.26}, "structure": {"cell": {"a": 5.966, "c": 15.323}, "sites": [["K", "3a", 0, 0, 0], ["Bi", "3a", 0, 0, 0.2222], ["Bi", "3a", 0, 0, 0.7298], ["Sb", "3a", 0, 0, 0.5249], ["O", "9b", 0.0612, 0.363, 0.1284], ["O", "9b", 0.1006, 0.7039, 0.2823]], "relaxed_in": "r²SCAN", "starting_structure": "a calculated one from the Alexandria database"}, "ground_state": {"method": "r²SCAN", "program": "dft", "energy_above_hull_meV_per_atom": 80, "band_gap_eV": 3.13, "band_gap_with_spin_orbit_eV": 2.45, "magnetic_order": "none"}, "run_times": {"this_property": ["HSE06 single point with band energies, 2 runs (10 atoms): 18 s (3×3×3 k-mesh, bands at 4 k-points) and 22 s (50 k-points, bands at 5 k-points) on 16 vCPUs (Intel Xeon).", "HSE06+SOC single point with band energies (10 atoms, 3×3×3 k-mesh, bands at 4 k-points): 3.3 min on 16 vCPUs (Intel Xeon).", "Together these used 63 vCPU-minutes."]}}